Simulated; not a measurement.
{"formula": "C3H4CdIN3S", "space_group": "P2_1/c", "property": "effective masses", "method": {"name": "r²SCAN+rVV10 without spin–orbit coupling or phonons, as the bare bands' conductivity masses, averaged over each edge's carriers at 300 K", "program": "The DFT code and BoltzTraP2 26.3.1"}, "notes": ["A carrier's mass is the harmonic mean over directions.", "The distance to the next band is the least at one k-point, among the states within 0.1 eV of the edge.", "Spin–orbit coupling on its heavy atoms can change the masses markedly.", "Coordinates of k are in the reciprocal axes of the conventional cell.", "The remaining notes are on the crystal's structure and ground state.", "The gap in r²SCAN+rVV10 is typically 20 to 30% too narrow, by our tests."], "caution": "Some of these results are doubtful; see the notes after them.", "structure": {"cell": {"a": 6.955, "b": 9.993, "c": 12.83, "beta": 117.94}, "sites": [["Cd", "4e", 0.1635, 0.0649, 0.4029], ["C", "4e", 0.2451, 0.7489, 0.6524], ["C", "4e", 0.3758, 0.7044, 0.0323], ["C", "4e", 0.4601, 0.0954, 0.8365], ["N", "4e", 0.1391, 0.6462, 0.0912], ["N", "4e", 0.2202, 0.6166, 0.015], ["N", "4e", 0.3938, 0.7095, 0.6193], ["H", "4e", 0.2207, 0.701, 0.7205], ["H", "4e", 0.3007, 0.1246, 0.8251], ["H", "4e", 0.4497, 0.0652, 0.7526], ["H", "4e", 0.4764, 0.5125, 0.601], ["S", "4e", 0.4759, 0.2883, 0.0432], ["I", "4e", 0.0699, 0.0936, 0.1738]], "relaxed_in": "r²SCAN+rVV10", "starting_structure": "a measured one from the Crystallography Open Database"}, "values": {"electron_mass_mₑ": 3.8, "electron_masses_by_direction_mₑ": {"at 8° from a": 1.9, "at 8° from the normal to the ab plane": 4.7, "along b": 20}, "electron_density_of_states_mass_mₑ": 4.7, "effective_density_of_conduction_states_at_300_K_per_cm3": 2.6e+20, "conduction_bottom_at": "Γ", "distance_to_the_next_conduction_band_eV": 0.0, "hole_mass_mₑ": 3.6, "hole_masses_by_direction_mₑ": {"at 10° from [10−1]": 2.0, "at 26° from [101]": 5.4, "along b": 5.9}, "hole_density_of_states_mass_mₑ": 4.7, "effective_density_of_valence_states_at_300_K_per_cm3": 2.5e+20, "valence_top_at": "Γ", "distance_to_the_next_valence_band_eV": 0.0}, "ground_state": {"method": "r²SCAN+rVV10", "program": "dft", "energy_above_hull_meV_per_atom": 226, "magnetic_order": "none"}, "notes_on_the_results": {"notes": ["With spin–orbit coupling the valence top is at a point near k = (0.04, 0, 0.17), so the holes' masses may differ from these."], "on_the_method": {"known_error": "We have no test on bands as narrow as its electrons' and holes', whose masses depend strongly on the functional, and whose real carriers often hop as small polarons."}}, "run_times": {"this_property": ["r²SCAN+rVV10 single point with band energies, 7 runs (52 atoms, 12 k-points): from 10 s (bands at 1 k-point) to 93 s (bands at 320 k-points) on 16 vCPUs (AMD EPYC), summing to 6.0 min.", "BoltzTraP2, band interpolation and Boltzmann transport (52 atoms, 14 bands, 462 irreducible k-points): 15 s on 4 vCPUs (AMD EPYC).", "Together these used 96 vCPU-minutes."]}}